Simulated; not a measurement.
{"formula": "Zr2NbC2", "space_group": "C2/m", "property": "orbital make-up of the electronic states", "method": {"name": "r²SCAN, with Löwdin's projections of the states", "program": "our DFT code", "known_error": "In our tests on 61 crystals, our DFT code and VASP agreed within 0.05 eV on a centre and 1 point on a share nine times in ten, but another choice of orbitals often changes a share by 10 to 60% of itself, and typically moves a centre by 0.1 eV, or by 0.3 for an early metal's d and 0.7 for a metal's p."}, "notes": ["Our DFT code projects the states on free atoms' orbitals, made orthogonal by Löwdin's method, and our own script averages over energy, so counts and shares are approximate.", "A shell's centre is the mean energy of the middle 80% of its filled states, over all its element's atoms, and its marks are the means around their 10% and 90% points. Its count includes its share of the bonds, so a formally empty shell has one too.", "Energies are from the Fermi level, and states are counted down to −17 eV. A shell may have gaps between its marks, so its centre is a mean and needn't be a level. Weight in a distant band can pull a mark far out, and the centre too.", "Densities of states are of both spins, and are converged to about 5%, except beside narrow peaks and in dips. Those at the Fermi level are averaged over about 0.1 eV, so beside a steep edge they take in its tail.", "The rest of the states lies in shells that aren't named, such as most elements' outer s, or in no orbital, as between the atoms. Most metals' empty p shells aren't projected on, so their neighbours' counts and shares take in part of that weight."], "values": {"filled_shells": {"Zr 4d": {"electrons_per_atom": 2.8, "centre_eV": null, "lower_mark_eV": null, "upper_mark_eV": -0.5}, "Nb 4d": {"electrons_per_atom": 4.0, "centre_eV": -2.4, "lower_mark_eV": null, "upper_mark_eV": -0.4}, "C 2p": {"electrons_per_atom": 3.3, "centre_eV": -3.24, "lower_mark_eV": -4.7, "upper_mark_eV": -1.8}}, "states_at_the_fermi_level_per_eV_per_atom": 0.47, "mean_states_per_eV_per_atom_in_ranges_from_the_fermi_level": {"−1.5 to 0 eV": 0.55, "−0.3 to 0 eV": 0.51, "0 to 0.3 eV": 0.41, "0 to 1.5 eV": 0.4}, "shares_at_the_fermi_level_percent": {"Zr 4d": 45, "Nb 4d": 41, "C 2p": 7, "the rest": 6}, "states_at_the_fermi_level_per_eV_per_atom_of_its_element": {"Zr 4d": 0.53, "Nb 4d": 0.97, "C 2p": 0.087}}, "structure": {"cell": {"a": 10.424, "b": 4.762, "c": 6.457, "beta": 112.07}, "sites": [["Zr", "4i", 0.0146, 0, 0.2503], ["Zr", "4i", 0.3314, 0, 0.9118], ["Nb", "4i", 0.3471, 0, 0.4027], ["C", "4i", 0.1695, 0, 0.0882], ["C", "4i", 0.4986, 0, 0.7408]], "relaxed_in": "r²SCAN", "starting_structure": "a calculated one from the Alexandria database"}, "ground_state": {"method": "r²SCAN", "program": "our DFT code", "energy_above_hull_meV_per_atom": 81, "magnetic_order": "none"}, "notes_on_the_results": {"notes": ["Part of Zr 4d lies far down, among the s bands, which pull its lower mark down to −7.8 eV, and can pull its centre too, which comes out at −2.67 eV, so neither is given as a value.", "Part of Nb 4d lies far down, among the s bands, which pull its lower mark down to −6.7 eV, so that isn't given as a value.", "Within 1.5 eV of the Fermi level the density of states, per eV and atom and averaged over about 0.1 eV, is highest (0.67) at −0.90 eV. It stays above half of that from −1.88 to +0.97 eV, which reaches beyond those 1.5 eV. Within 1.5 eV of the Fermi level it is lowest (0.33) at +1.00 eV."]}, "run_times": {"this_property": ["Our DFT code, r²SCAN single point with density of states (10 atoms, 384 k-points, 2,475-point k-mesh for the density of states): 31 s on 16 vCPUs (AMD EPYC)."]}}